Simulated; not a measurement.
{"formula": "Hf5AlPb2", "space_group": "I4/mcm", "property": "optical response and colour of a metal", "method": {"name": "r²SCAN", "program": "dft", "known_error": "In our tests on 21 metals, its reflectance near 633 nm missed the measured one by 4 percentage points in the median, but by 19 to 28 in copper, TiN and AuAl₂, and in an earlier test by 38 in VN."}, "notes": ["The spectrum is that of independent particles, without local fields or spin–orbit coupling. The free electrons' damping isn't calculated, but taken as 0.1 eV. The transitions between bands are smeared by 0.1 eV, and their lifetimes, which would smooth peaks and dips, are left out.", "A reflectance is a flat surface's at normal incidence, and the colour is that of its mirror reflection in daylight. They and ε are means over polarisations. The film is free-standing and has that mean ε, and the sunlight is AM1.5G. The sphere is far smaller than the wavelength, and a value for a range is a mean over photon energy. The dip is the lowest clear local minimum from 390 to 750 nm, and its place is only rough.", "The lowest plasmon is taken as the first energy at which ε₁ rises through zero with an ε₂ under 2, or under 5 if that zero is sharp. The strongest peak of energy loss can lie far higher. Over 8 eV ε₁ often grazes zero, so the plasmon can be many eV wide, and another zero could have counted. Its energy hasn't been tested against measurement."], "values": {"unscreened_plasma_energy_of_free_electrons_eV": 2.35, "least_unscreened_plasma_energy_over_polarisations_eV": 1.89, "polarisation_of_plasmon_and_onset": "along c", "lowest_plasmon_eV": 16.15, "interband_onset_eV": null, "reflectance_percent": {"450 nm": 47, "550 nm": 43, "633 nm": 48, "650 nm": 49}, "permittivity_at_633_nm": {"ε1": 1.9, "ε2": 16}, "dip_in_reflectance": {"wavelength_nm": 530, "reflectance_percent": 42}, "interband_ε2": {"0.5 eV": 65, "0.75 eV": 47, "1 eV": 27, "1.25 eV": 24, "1.5 eV": 22, "2 eV": 15, "3 eV": 13, "5 eV": 9.8}, "colour_CIELAB": {"L*": 72, "a*": 4, "b*": -2, "C*": 5}, "sunlight_absorbed_by_an_opaque_piece_percent": 48, "daylight_through_a_10_nm_film_percent": 31, "width_of_hyperbolic_range_eV": 0.0, "absorption_of_a_small_sphere_in_water_um2_per_um3": {"400 to 700 nm": 15, "700 to 1350 nm": 5.9}, "mean_interband_ε2_from_800_to_2500_nm": 35}, "structure": {"cell": {"a": 11.136, "c": 5.553}, "sites": [["Hf", "4b", 0, 0.5, 0.25], ["Hf", "16k", 0.0745, 0.213, 0], ["Al", "4a", 0, 0, 0.25], ["Pb", "8h", 0.1656, 0.6656, 0]], "relaxed_in": "r²SCAN", "starting_structure": "a calculated one from the Materials Cloud three-dimensional crystals database, as copied in the data set Massive Atomic Diversity"}, "ground_state": {"method": "r²SCAN", "program": "dft", "energy_above_hull_meV_per_atom": 0, "magnetic_order": "none"}, "notes_on_the_results": {"notes": ["The free electrons' plasma energy is 2.35 eV (1.9 across c and 3.1 along c). The plasmon is given for light polarised along c, where the crystal conducts best. That polarisation's ε₁ first rises through zero at 1.41 eV, but with an ε₂ of 21 that is too damped to count as a plasmon. The lowest zero that is sharp, or has little loss, is the plasmon at 16.15 eV.", "For light polarised along c, the ε₂ of the transitions between bands is already over 1 at 0.3 eV, the lowest energy that is looked at, so no onset is given. A clear window, in which it stays under 1 just above the plasmon, is looked for only where the plasmon lies under 5 eV.", "At 633 nm, depending on the polarisation, it reflects 49% across c and 45% along c, a contrast of 3 points by the unrounded values.", "The absorption of a small sphere of it in water has no strong, clear peak between 0.5 and 5 eV, but rises to 47 μm² per μm³ by 5 eV. The sphere's plasmon needs ε₁ near −3.5 and a small ε₂.", "From 3.95 eV to 6.09 eV, ε₁ is negative for one polarisation and positive for another, and that is the widest of several such stretches. But to count as hyperbolic it has to be larger in size than ε₂ in both, and no such range is 0.05 eV wide. Within that stretch it comes nearest at 5.84 eV, where ε is 2.3 + 10i across c and −1.9 + 7.5i along c."]}, "run_times": {"this_property": ["r²SCAN single point with independent-particle optics (16 atoms, 180 k-points, 90-point k-mesh for the optics, 312 bands, k·p interpolation between the k-points): 3.4 min on 4 vCPUs (AMD EPYC)."]}}